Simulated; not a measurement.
{"formula": "LaNiSn2", "space_group": "Cmcm", "property": "Bader charges", "method": {"name": "r²SCAN, with Bader's analysis of the density", "program": "our DFT code", "known_error": "In our tests on over 100 crystals, our DFT code's and VASP's mean charges of an element differed by 0.01 e in the median, and by about 0.3 e at most, in perchlorates, where our DFT code's match a calculation with all the electrons."}, "notes": ["Sites are numbered by element in the order of the structure's list, and are given only where an element's atoms differ by 0.05 e or more.", "A Bader charge is not an oxidation state: in a salt it's usually smaller, and in an alloy it also counts how the atoms share the space.", "Our own script averages the atoms' charges, and gives any maximum of the density on a bond between two like atoms of a non-metal or metalloid to those atoms.", "Electrons between the atoms, as in an electride, count as an atom's unless the density has a maximum there.", "The values leave out spin–orbit coupling."], "structure": {"cell": {"a": 4.53, "b": 18.29, "c": 4.549}, "sites": [["La", "4c", 0, 0.1097, 0.25], ["Ni", "4c", 0, 0.3172, 0.25], ["Sn", "4c", 0, 0.453, 0.25], ["Sn", "4c", 0, 0.7496, 0.25]], "relaxed_in": "r²SCAN", "starting_structure": "a calculated one from the Materials Project"}, "values": {"mean_charges_e": {"La": 1.48, "Ni": -0.64, "Sn": -0.42}, "charges_of_unlike_sites_e": {"Sn1": -0.72, "Sn2": -0.12}, "mean_basin_volumes_Å3": {"La": 23.9, "Ni": 16.7, "Sn": 26.8}}, "ground_state": {"method": "r²SCAN", "program": "our DFT code", "energy_above_hull_meV_per_atom": 0, "magnetic_order": "none"}, "run_times": {"this_property": ["Our DFT code, r²SCAN single point with Bader charges (8 atoms, 540 k-points): 21 s on 4 vCPUs (AMD EPYC)."]}}